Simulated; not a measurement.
{"formula": "NaInMo2O8", "space_group": "P-1", "property": "electric field gradients and quadrupole couplings", "method": {"name": "r²SCAN", "program": "dft", "known_error": "In our tests on 74 crystals, 83 quadrupole couplings of various elements lay typically 10% from the measured ones, and within 25% four times in five, though small ones can be far off."}, "notes": ["The gradients are for atoms at rest. Vzz is the tensor's principal value of largest size. A coupling is the size of eQVzz/h, for the isotope's tabulated quadrupole moment Q (Stone, IAEA, INDC(NDS)-0833, 2021). A site's number counts its element's sites in the structure's order.", "Spin–orbit coupling is left out, which can move the gradients at and beside In. In our tests it moved some heavy elements' by next to nothing, and Bi's in Bi₂Se₃ by over half.", "The remaining notes are on the crystal's structure and ground state.", "In a wide-gap oxide of Ti, V, Nb, Ta, Mo or W, the gap in r²SCAN is typically 0 to 15% below the measured edge of absorption, by our tests."], "caution": "Some of these results are doubtful; see the notes after them.", "structure": {"cell": {"a": 7.142, "b": 7.149, "c": 15, "alpha": 91.97, "beta": 92.95, "gamma": 99.13}, "sites": [["Na", "2i", 0.0225, 0.1698, 0.3618], ["Na", "2i", 0.4549, 0.813, 0.8683], ["In", "2i", 0.1733, 0.8083, 0.114], ["In", "2i", 0.3128, 0.2173, 0.5849], ["Mo", "2i", 0.0233, 0.2628, 0.1174], ["Mo", "2i", 0.1612, 0.7282, 0.3616], ["Mo", "2i", 0.3413, 0.2747, 0.8451], ["Mo", "2i", 0.4566, 0.7459, 0.6124], ["O", "2i", 0.0097, 0.1662, 0.5778], ["O", "2i", 0.0972, 0.7957, 0.788], ["O", "2i", 0.0862, 0.4896, 0.3461], ["O", "2i", 0.1229, 0.1796, 0.8899], ["O", "2i", 0.1297, 0.5053, 0.1245], ["O", "2i", 0.1551, 0.777, 0.9721], ["O", "2i", 0.1837, 0.8372, 0.2572], ["O", "2i", 0.203, 0.1165, 0.105], ["O", "2i", 0.298, 0.9172, 0.6027], ["O", "2i", 0.318, 0.2653, 0.7269], ["O", "2i", 0.3238, 0.1892, 0.4419], ["O", "2i", 0.3361, 0.518, 0.5759], ["O", "2i", 0.3867, 0.7652, 0.4214], ["O", "2i", 0.4016, 0.5045, 0.8845], ["O", "2i", 0.4766, 0.8573, 0.1171], ["O", "2i", 0.4749, 0.2607, 0.277]], "relaxed_in": "r²SCAN", "starting_structure": "a calculated one from the Materials Project"}, "values": {"sites": {"Na1": {"Vzz_1e21_V_per_m2": 1.31, "asymmetry": 0.06, "isotope": "23Na", "quadrupole_coupling_size_MHz": 3.29, "highest_NQR_line_MHz": 1.65}, "Na2": {"Vzz_1e21_V_per_m2": -1.41, "asymmetry": 0.48, "isotope": "23Na", "quadrupole_coupling_size_MHz": 3.53, "highest_NQR_line_MHz": 1.83}, "In1": {"Vzz_1e21_V_per_m2": 2.33, "asymmetry": 0.35, "Vzz_axis": "along b (towards a neighbouring O)", "isotope": "115In", "quadrupole_coupling_size_MHz": 43.5, "highest_NQR_line_MHz": 7.17}, "In2": {"Vzz_1e21_V_per_m2": -2.25, "asymmetry": 0.85, "Vzz_axis": "at 35° to its shortest bond (to O)", "isotope": "115In", "quadrupole_coupling_size_MHz": 42.0, "highest_NQR_line_MHz": 6.57}, "Mo1": {"Vzz_1e21_V_per_m2": -2.94, "asymmetry": 0.77, "isotope": "95Mo", "quadrupole_coupling_size_MHz": 1.56, "highest_NQR_line_MHz": 0.43}, "Mo2": {"Vzz_1e21_V_per_m2": 3.06, "asymmetry": 0.72, "isotope": "95Mo", "quadrupole_coupling_size_MHz": 1.63, "highest_NQR_line_MHz": 0.451}, "Mo3": {"Vzz_1e21_V_per_m2": 3.02, "asymmetry": 0.56, "isotope": "95Mo", "quadrupole_coupling_size_MHz": 1.61, "highest_NQR_line_MHz": 0.456}, "Mo4": {"Vzz_1e21_V_per_m2": 4.5, "asymmetry": 0.49, "isotope": "95Mo", "quadrupole_coupling_size_MHz": 2.39, "highest_NQR_line_MHz": 0.688}, "O1": {"Vzz_1e21_V_per_m2": 4.33, "asymmetry": 0.35, "isotope": "17O", "quadrupole_coupling_size_MHz": 2.68, "highest_NQR_line_MHz": 0.787}, "O2": {"Vzz_1e21_V_per_m2": -1.59, "asymmetry": 0.68, "isotope": "17O", "quadrupole_coupling_size_MHz": 0.984, "highest_NQR_line_MHz": 0.275}, "O3": {"Vzz_1e21_V_per_m2": -0.7, "asymmetry": 0.96, "isotope": "17O", "quadrupole_coupling_size_MHz": 0.434, "highest_NQR_line_MHz": 0.116}, "O4": {"Vzz_1e21_V_per_m2": 4.55, "asymmetry": 0.74, "isotope": "17O", "quadrupole_coupling_size_MHz": 2.82, "highest_NQR_line_MHz": 0.779}, "O5": {"Vzz_1e21_V_per_m2": 5.28, "asymmetry": 0.35, "isotope": "17O", "quadrupole_coupling_size_MHz": 3.27, "highest_NQR_line_MHz": 0.958}, "O6": {"Vzz_1e21_V_per_m2": 4.78, "asymmetry": 0.24, "isotope": "17O", "quadrupole_coupling_size_MHz": 2.96, "highest_NQR_line_MHz": 0.878}, "O7": {"Vzz_1e21_V_per_m2": 4.29, "asymmetry": 0.23, "isotope": "17O", "quadrupole_coupling_size_MHz": 2.65, "highest_NQR_line_MHz": 0.788}, "O8": {"Vzz_1e21_V_per_m2": 3.97, "asymmetry": 0.41, "isotope": "17O", "quadrupole_coupling_size_MHz": 2.46, "highest_NQR_line_MHz": 0.715}, "O9": {"Vzz_1e21_V_per_m2": 5.09, "asymmetry": 0.65, "isotope": "17O", "quadrupole_coupling_size_MHz": 3.15, "highest_NQR_line_MHz": 0.883}, "O10": {"Vzz_1e21_V_per_m2": 4.95, "asymmetry": 0.49, "isotope": "17O", "quadrupole_coupling_size_MHz": 3.06, "highest_NQR_line_MHz": 0.881}, "O11": {"Vzz_1e21_V_per_m2": 4.07, "asymmetry": 0.29, "isotope": "17O", "quadrupole_coupling_size_MHz": 2.52, "highest_NQR_line_MHz": 0.743}, "O12": {"Vzz_1e21_V_per_m2": 4.82, "asymmetry": 0.5, "isotope": "17O", "quadrupole_coupling_size_MHz": 2.99, "highest_NQR_line_MHz": 0.857}, "O13": {"Vzz_1e21_V_per_m2": 4.69, "asymmetry": 0.8, "isotope": "17O", "quadrupole_coupling_size_MHz": 2.9, "highest_NQR_line_MHz": 0.794}, "O14": {"Vzz_1e21_V_per_m2": -1.13, "asymmetry": 0.75, "isotope": "17O", "quadrupole_coupling_size_MHz": 0.696, "highest_NQR_line_MHz": 0.192}, "O15": {"Vzz_1e21_V_per_m2": 4.48, "asymmetry": 0.59, "isotope": "17O", "quadrupole_coupling_size_MHz": 2.77, "highest_NQR_line_MHz": 0.786}, "O16": {"Vzz_1e21_V_per_m2": 0.95, "asymmetry": 0.13, "isotope": "17O", "quadrupole_coupling_size_MHz": 0.59, "highest_NQR_line_MHz": 0.176}}}, "ground_state": {"method": "r²SCAN", "program": "dft", "energy_above_hull_meV_per_atom": 0, "magnetic_order": "none"}, "notes_on_the_results": {"notes": ["By Löwdin's projections, In1's p orbital along the axis of Vzz holds 0.38 electrons, and the two across it 0.38 each on average; In2's p orbital along the axis of Vzz holds 0.40 electrons, and the two across it 0.38 each on average. These counts move charge from anions to cations, so they compare only between sites with like neighbours, and to about 0.03 electron. In our tests an imbalance of under 0.2 electron followed the gradient poorly.", "Where the asymmetry is near 1, Vzz's sign and axis say little."]}, "run_times": {"this_property": ["r²SCAN single point with electric field gradients (48 atoms, 60 k-points): 26 s on 16 vCPUs (AMD EPYC).", "r²SCAN single point (48 atoms, 60 k-points): 55 s on 16 vCPUs (AMD EPYC).", "Together these used 22 vCPU-minutes."]}}